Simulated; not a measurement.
{"formula": "C6H12CuN6O10", "space_group": "P-1", "property": "orbital make-up of the electronic states", "method": {"name": "r²SCAN+U+rVV10 (U = 3 eV on Cu), with Löwdin's projections of the states", "program": "our DFT code", "known_error": "In our tests on eleven compounds of Cr to Ni, VASP's U, which acts on other orbitals than our DFT code's, gave the d states 1 to 9 points more of the valence edge, in one made the lowest empty state another band's, and moved the d states' centre up by up to 0.4 eV and the anion's p down by up to 0.6 in the five where those were compared, while another choice of orbitals often changes a share by 10 to 60% of itself."}, "notes": ["Our DFT code projects the states on free atoms' orbitals, made orthogonal by Löwdin's method, and our own script averages over energy, so counts and shares are approximate.", "A shell's centre is the mean energy of the middle 80% of its filled states, over all its element's atoms, and its marks are the means around their 10% and 90% points. Its count includes its share of the bonds, so a formally empty shell has one too.", "Energies are from the valence-band top, and states are counted down to −12 eV. A shell may have gaps between its marks, so its centre is a mean and needn't be a level. Weight in a distant band can pull a mark far out, and the centre too.", "The U lowers the filled states of the shell that it acts on and raises the empty ones, so these figures depend on its size.", "The shares of the highest filled and the lowest empty state are means over any states that are degenerate with them. Those within 0.3 eV can differ, since a flatter band nearby can outweigh that state.", "The rest of the states lies in shells that aren't named, such as most elements' outer s, or in no orbital, as between the atoms. Most metals' empty p shells aren't projected on, so their neighbours' counts and shares take in part of that weight.", "The remaining notes are on the crystal's structure and ground state.", "In our tests on ten oxides and oxychlorides of divalent Cu, the gap in r²SCAN with a U missed measured ones by 0.4 eV on average, and was from 1.0 too narrow to 0.4 too wide.", "r²SCAN+U+rVV10 can choose the wrong magnetic order, or give one to a crystal that really has none."], "caution": "Some of these results are doubtful; see the notes after them.", "structure": {"cell": {"a": 6.771, "b": 6.957, "c": 7.395, "alpha": 89.82, "beta": 69.46, "gamma": 73.59}, "sites": [["Cu", "1a", 0, 0, 0], ["C", "2i", 0.0579, 0.6545, 0.2066], ["C", "2i", 0.1266, 0.7717, 0.3323], ["C", "2i", 0.2839, 0.8802, 0.2139], ["O", "2i", 0.0378, 0.2569, 0.9021], ["O", "2i", 0.2413, 0.9872, 0.0857], ["O", "2i", 0.2554, 0.8255, 0.6969], ["O", "2i", 0.3946, 0.3318, 0.4519], ["O", "2i", 0.4282, 0.5916, 0.8317], ["N", "2i", 0.0903, 0.4613, 0.2236], ["N", "2i", 0.4286, 0.6934, 0.6949], ["N", "2i", 0.4625, 0.8685, 0.2499], ["H", "2i", 0.0266, 0.1132, 0.5794], ["H", "2i", 0.0537, 0.3772, 0.1346], ["H", "2i", 0.1824, 0.3947, 0.3024], ["H", "2i", 0.1949, 0.6771, 0.4262], ["H", "2i", 0.4278, 0.0671, 0.8393], ["H", "2i", 0.503, 0.7876, 0.3541]], "relaxed_in": "r²SCAN+U+rVV10 (U = 3 eV on Cu)", "starting_structure": "a measured one from the Crystallography Open Database"}, "values": {"filled_shells": {"Cu 3d": {"electrons_per_atom": 9.2, "centre_eV": -3.5, "lower_mark_eV": -5.8, "upper_mark_eV": -1.4}, "C 2p": {"electrons_per_atom": 2.2, "centre_eV": -6.03, "lower_mark_eV": -9.1, "upper_mark_eV": -3.1}, "O 2p": {"electrons_per_atom": 4.6, "centre_eV": -3.5, "lower_mark_eV": -8.2, "upper_mark_eV": -0.7}, "N 2p": {"electrons_per_atom": 3.3, "centre_eV": -6.21, "lower_mark_eV": -9.8, "upper_mark_eV": -1.4}, "H 1s": {"electrons_per_atom": 0.5, "centre_eV": -7.07, "lower_mark_eV": -10.2, "upper_mark_eV": -3.8}}, "shares_within_0.3_eV_of_the_valence_band_top_percent": {"O 2p": 94, "Cu 3d": 3, "N 2p": 1, "the rest": 1}, "shares_within_0.3_eV_of_the_conduction_band_bottom_percent": {"Cu 3d": 69, "O 2p": 21, "C 2p": 3, "N 2p": 2, "the rest": 5}, "shares_of_the_highest_filled_state_percent": {"O 2p": 88, "Cu 3d": 10, "N 2p": 1, "the rest": 1}, "shares_of_the_lowest_empty_state_percent": {"Cu 3d": 70, "O 2p": 20, "C 2p": 2, "N 2p": 2, "H 1s": 1, "the rest": 6}, "other_spins_edge_below_the_valence_band_top_eV": 0.07, "other_spins_edge_above_the_conduction_band_bottom_eV": 1.77, "top_and_bottom_have_opposite_spins": false}, "ground_state": {"method": "r²SCAN+U+rVV10", "program": "our DFT code", "energy_above_hull_meV_per_atom": 308, "magnetic_order": "ferromagnetic", "kind_of_order_is_decided_in_this_method": false}, "notes_on_the_results": {"notes": ["What a shell has below the lowest energy that is counted, as in the 2s bands of N, O and F, is left out, so its count can be short. That limit may run through a band here, so the marks and centres of H 1s may depend on it.", "The remaining notes are on the crystal's structure and ground state.", "The lowest calculated mixture of competing phases rests on the fitted energy of Cu, with which that metal's compounds are usually off by 0.1 eV for each of its atoms, and seldom by over 0.3. Alloys and other metal-rich compounds of Cu are left out in r²SCAN+U+rVV10, and one of them might lower the mixture.", "The magnetic order is undecided, since the lowest states are too close to rank with confidence.", "The electrons with a U may settle in several states, and this is the lowest that a search found in this cell."]}, "run_times": {"this_property": ["Our DFT code, r²SCAN+U+rVV10 single point with density of states (35 atoms, 4×4×4 k-mesh, 648-point k-mesh for the density of states, spin-polarised): 3.1 min on 16 vCPUs (Intel Xeon)."]}}